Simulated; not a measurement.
{"formula": "Mo3Si", "space_group": "Pm-3n", "property": "the elastic constants, and the bulk, shear and Young's moduli", "method": {"name": "small strains, starting from the crystal as relaxed in r²SCAN", "program": "VASP 6.6.1", "run_in": "r²SCAN", "as_run": ["VASP strained the relaxed crystal, in r²SCAN."], "in_general": "The cell is strained slightly along each independent direction, its atoms are relaxed, and the elastic constants are read from the stresses, in the ground state's own method and magnetic order. The moduli are Hill's means for a dense polycrystal at 0 K. They say how a perfect crystal gives at first, and nothing of when it yields or breaks. Our DFT code, VASP or ABINIT gives the forces and stresses, and our own scripts fit the constants to them. Outside our DFT code they also relax the atoms, and they correct VASP's stress for its cutoff."}, "notes": ["VASP strained the relaxed crystal, in r²SCAN."], "values": {"bulk_modulus_in_GPa": 265, "shear_modulus_in_GPa": 140, "Young's_modulus_in_GPa": 358}, "structure": {"cell": {"a": 4.885}, "sites": [["Mo", "6c", 0.25, 0, 0.5], ["Si", "2a", 0, 0, 0]], "relaxed_in": "r²SCAN", "starting_structure": "a measured one from the Crystallography Open Database"}, "notes_on_the_results": {"notes": ["Elastic constants in GPa (atoms relaxed under strains of about 2%): C₁₁ = 499, C₁₂ = 149, C₄₄ = 121.", "A polycrystal, by Hill's mean: bulk modulus 265 GPa, shear modulus 140 GPa, Young's modulus 358 GPa, Poisson's ratio 0.28."]}, "run_times": {"this_calculation": ["The learned potential PET-OMat, finite-difference Hessian to precondition DFT's relaxation, 2 runs (8 atoms): 11 s each on 4 vCPUs (AMD EPYC).", "VASP, r²SCAN relaxation in a fixed cell for the elastic constants, 2 runs (8 atoms, 14×14×14 k-mesh, 3 steps): 14 to 16 min each on 32 vCPUs.", "Together these used 16 vCPU-hours."]}}